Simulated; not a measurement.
{"property": "XPS core-level shifts at a defect", "host": "In₀.₅Ga₀.₅As, with In and Ga in alternate (001) planes (the real alloy is mostly random)", "formula": "InGaAs2", "space_group": "P-4m2", "defect": "O on a site of As", "symbol": "O_As(+1)", "charge": 1, "series": ["Core-level shifts of the host's atoms around a guest on a site of As in In₀.₅Ga₀.₅As, with In and Ga in alternate (001) planes (the real alloy is mostly random)"], "method": "Every value is calculated by DFT, and not measured, in the plane-wave PAW program VASP 6.6.1. The cell has 216 sites, on a lattice from r²SCAN in our DFT code, with one mean-value k-point, a cutoff of 410 eV, a finer grid for the density than usual and the PAW files As_GW, Ga_GW, In and O. The Ga that gets a hole has Ga_d_GW instead, whose d shell is in the valence, both with the hole and without, but not in the relaxation or the table of atoms. The In that gets a hole has In_d instead, whose d shell is in the valence, both with the hole and without, but not in the relaxation or the table of atoms. The start is the lowest state of this charge in an earlier search of many sites, shapes and spins, in r²SCAN and HSE06. Its relaxation is in the meta-GGA r²SCAN, as a closed shell. That state's bonds, charges and core levels are used to choose at most three atoms, within 5.5 Å of the defect. On that structure, r²SCAN, the screened hybrid HSE06 and the GGA PBEsol give each one's binding energy as the difference of two total energies (ΔSCF), without and with a whole core hole. Its electron leaves the cell, the valence electrons relax, and the atoms and the other core electrons are held. The hole has no spin, and there is no spin–orbit coupling. Such an energy holds a constant of the PAW file, so only its shift is given, from a reference in the same supercell. Our own code aligns each cell with the perfect one by its far atoms' core levels, and takes out the potential of a charged defect's images, as Kumagai and Oba's point charges (Phys. Rev. B 89, 195205) in the crystal's calculated static permittivity. Bader charges are from critic2, with the smooth valence density summed in the whole density's basins, so they can differ from all-electron ones. The warm-ups start from neutral atoms' density, which in a charged cell draws a harmless warning from VASP's mixer (BRMIX).", "definitions": "A positive shift is to a higher binding energy. It's that between two peaks of one sample, with one Fermi level, in the limit of few defects. A defect that moves the Fermi level also moves all the peaks together, which isn't counted. A charged defect's own potential is counted, with no screening by free carriers or by a nearby defect of the other sign. The initial-state part is from the Kohn–Sham core level in the ground state, and the screening part is the rest, which is negative where the electrons screen the hole better than at the reference. The final state is the one that an SCF with a closed shell reached, and there are no satellites, widths or intensities. Few atoms lie beside a dilute defect, so a shift doesn't show that its peak could be seen. A small v is a vacancy.", "lab_check": "This method missed its lab check, whose mark was a mean miss of 25%. On 36 shifts of a host's atom with one or two known bonds changed, r²SCAN's mean miss was 0.63 eV, or 56% of the measured shifts' mean size (59% in HSE06 and 52% in PBEsol). Of the 34 that were measured at 0.3 eV or more, it gave 33 the right sign and 1 almost no shift, but it gave the smaller shift of Si–H in silicon the wrong sign. All are lines of O, C, Si, Ge or As, so no metal's line was checked, and none was measured at a lone defect in a bulk crystal. They are of the same bond at a surface, at an interface or in a film, where its strain, screening and charge differ. Our shift was too large in 13 of the 14 where our defect was charged (mostly O–H), and too small in 15 of the 22 where it was neutral. On 6 shifts between two forms of a guest, mostly in heavily doped or implanted samples, r²SCAN's mean miss was 2.55 eV (89%), with every sign right. Most of that miss is from two shifts in SiO₂ between forms of opposite charge, which it made about 2.5 times too large.", "known_error": "In our tests in r²SCAN, a cell about twice as large moved 35 shifts at 16 charged defects by a mean 0.02 eV (1.5% of their mean size) and at most 0.08, and 12 shifts at 6 neutral ones by a mean 0.04 eV (6%) and at most 0.15, at a deep defect in silicon. A cutoff of 600 eV with harder PAW files for the light elements moved 20 shifts by a mean 0.01 eV (0.7%). Like atoms' core levels in the perfect cells differ by up to 0.04 eV, and mostly by under 0.01, so a shift of under 0.1 eV means little. Searching 47 defects again, with three times the random moves, found a state that was over 0.1 eV lower at 5 of their 154 stable charges (3%), all in oxides.", "notes": ["O's own line isn't given, as this defect is the reference for O's other forms in this crystal.", "With one k-point, atoms that should be alike beside a deep defect in silicon can differ in their places and shifts, and the most shifted of them is the one given. This host's narrow gap probably gives it the same error.", "r²SCAN gives the Ga with one O at GaAs's neutral interstitial O a 2p shift of −0.21 eV, but the 3d shifts measured at oxidised GaAs have the other sign, at +0.45 and +1.0 eV (Landgren 1984, 10.1116/1.582823). That isn't in the lab check's score, as the number of O on those Ga is unsure.", "This PAW file for As freezes the shallow 3d shell that holds the hole, which can put its shifts off, above all beside O or F. "], "lines": [{"line": "Ga 2p", "atom": "Ga2", "which": "the Ga whose bonds the defect changes most, or one of several such, which is on or near a site of its own, 1.9 Å from the nearest part of the defect", "neighbours_in_r²SCAN": "1 O at 1.94 Å and 3 As at 2.47 to 2.53 Å", "Bader_charge_in_r²SCAN_e": 0.95, "against": "the line of Ga in the perfect crystal", "shift_eV": {"r²SCAN": 0.37, "HSE06": 0.4, "PBEsol": 0.33}, "agreement_between_methods": "The three methods agree on the sign. They span 0.07 eV, or 19% of their mean size.", "parts_in_r²SCAN_eV": {"initial_state": 0.18, "screening": 0.19}, "alignment_and_images_included_in_r²SCAN_eV": 0.12, "reference_sites_in_r²SCAN": [{"neighbours": "4 As at 2.48 Å", "Bader_charge_e": 0.68}]}, {"line": "As 3d", "atom": "As17", "which": "of the As at and around the defect, the one with the largest initial-state shift, which is on or near a site of its own, 4.6 Å from the nearest part of the defect", "neighbours_in_r²SCAN": "2 Ga at 2.41 to 2.49 Å and 2 In at 2.64 to 2.66 Å", "Bader_charge_in_r²SCAN_e": -0.69, "against": "the line of As in the perfect crystal", "shift_eV": {"r²SCAN": 0.38, "HSE06": 0.38, "PBEsol": 0.33}, "agreement_between_methods": "The three methods agree on the sign. They span 0.05 eV, or 14% of their mean size.", "parts_in_r²SCAN_eV": {"initial_state": 0.37, "screening": 0.01}, "alignment_and_images_included_in_r²SCAN_eV": 0.11, "reference_sites_in_r²SCAN": [{"neighbours": "2 Ga at 2.48 Å and 2 In at 2.63 Å", "Bader_charge_e": -0.69}]}, {"line": "In 3d", "atom": "In3", "which": "the In whose bonds the defect changes most, or one of several such, which is on or near a site of its own, 2.2 Å from the nearest part of the defect", "neighbours_in_r²SCAN": "1 O at 2.22 Å and 3 As at 2.62 to 2.68 Å", "Bader_charge_in_r²SCAN_e": 0.92, "against": "the line of In in the perfect crystal", "shift_eV": {"r²SCAN": 0.53, "HSE06": 0.56, "PBEsol": 0.46}, "agreement_between_methods": "The three methods agree on the sign. They span 0.10 eV, or 19% of their mean size.", "parts_in_r²SCAN_eV": {"initial_state": 0.39, "screening": 0.14}, "alignment_and_images_included_in_r²SCAN_eV": 0.12, "reference_sites_in_r²SCAN": [{"neighbours": "4 As at 2.63 Å", "Bader_charge_e": 0.71}]}], "structure_in_r²SCAN": {"shape": "One O lies 0.66 Å from a 4-fold site of As, with 1 Ga at 1.94 Å and 2 In at 2.22 Å.", "largest_force_eV_per_Å": 0.03, "triplet_above_the_closed_shell_at_this_structure_and_k_point_eV": 1.07, "primitive_cell_Å": ["4.1530 0.0000 0.0000", "0.0000 4.1530 0.0000", "0.0000 0.0000 5.9224"], "supercell_matrix": [[3, -3, 0], [3, 3, 0], [0, 0, 3]], "nearest_image_Å": 17.6}, "run_times": ["r²SCAN relaxation in VASP, with core levels and a triplet's single point (216 atoms): 3,266 s on 16 vCPUs (AMD EPYC).", "r²SCAN relaxation of the perfect cell in VASP, with core levels (216 atoms): 1,506 s on 16 vCPUs (AMD EPYC).", "r²SCAN single point in VASP, and its Bader charges in critic2, 2 runs (216 atoms): 931 to 1,158 s each on 16 vCPUs (AMD EPYC, Intel Xeon).", "r²SCAN single points without a core hole and with each, in VASP, from a semilocal warm-up, 6 runs (216 atoms): 770 to 2,804 s each on 16 vCPUs (AMD EPYC).", "HSE06 single point without a core hole, in VASP, from a semilocal warm-up, 6 runs (216 atoms): 2,165 to 3,535 s each on 16 vCPUs (AMD EPYC).", "HSE06 single point with a core hole, in VASP, from a semilocal warm-up, 6 runs (216 atoms): 2,270 to 3,716 s each on 16 vCPUs (AMD EPYC).", "PBEsol single points without a core hole and with each, in VASP, from a semilocal warm-up, 6 runs (216 atoms): 593 to 1,661 s each on 16 vCPUs (AMD EPYC, Intel Xeon).", "PBEsol single point without a core hole, in VASP, from a semilocal warm-up (216 atoms): 262 s on 16 vCPUs (AMD EPYC)."]}